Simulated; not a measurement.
{"formula": "C12H20N2O", "space_group": "P2_1", "property": "orbital make-up of the electronic states", "method": {"name": "r²SCAN+rVV10, with Löwdin's projections of the states", "program": "our DFT code", "known_error": "In our tests on 61 crystals, our DFT code and VASP agreed within 0.05 eV on a centre and 1 point on a share nine times in ten, but another choice of orbitals often changes a share by 10 to 60% of itself, and typically moves a centre by 0.1 eV, or by 0.3 for an early metal's d and 0.7 for a metal's p."}, "notes": ["Our DFT code projects the states on free atoms' orbitals, made orthogonal by Löwdin's method, and our own script averages over energy, so counts and shares are approximate.", "A shell's centre is the mean energy of the middle 80% of its filled states, over all its element's atoms, and its marks are the means around their 10% and 90% points. Its count includes its share of the bonds, so a formally empty shell has one too.", "What a shell has below the lowest energy that is counted, as in the 2s bands of N, O and F, is left out, so its count can be short.", "Energies are from the valence-band top, and states are counted down to −12 eV. A shell may have gaps between its marks, so its centre is a mean and needn't be a level. Weight in a distant band can pull a mark far out, and the centre too.", "The shares of the highest filled and the lowest empty state are means over any states that are degenerate with them. Those within 0.3 eV can differ, since a flatter band nearby can outweigh that state.", "The rest of the states lies in shells that aren't named, such as most elements' outer s, or in no orbital, as between the atoms.", "The remaining notes are on the crystal's structure and ground state.", "In a crystal of molecules, the gap in r²SCAN+rVV10 was typically 35 to 45% narrower than by G₀W₀ in our tests."], "structure": {"cell": {"a": 8.385, "b": 6.308, "c": 10.903, "beta": 104.92}, "sites": [["C", "2a", 0.0069, 0, 0.3314], ["C", "2a", 0.0392, 0.2202, 0.8726], ["C", "2a", 0.0638, 0.6643, 0.244], ["C", "2a", 0.0936, 0.5546, 0.7868], ["C", "2a", 0.0906, 0.8045, 0.3482], ["C", "2a", 0.1178, 0.4168, 0.8895], ["C", "2a", 0.2411, 0.8795, 0.5713], ["C", "2a", 0.3434, 0.1622, 0.1971], ["C", "2a", 0.361, 0.0609, 0.5659], ["C", "2a", 0.4004, 0.1735, 0.6934], ["C", "2a", 0.3926, 0.8616, 0.0611], ["C", "2a", 0.4568, 0.9791, 0.1867], ["H", "2a", 0.0232, 0.1105, 0.4096], ["H", "2a", 0.0572, 0.1099, 0.9514], ["H", "2a", 0.125, 0.5109, 0.2566], ["H", "2a", 0.1521, 0.7094, 0.7992], ["H", "2a", 0.1296, 0.9452, 0.592], ["H", "2a", 0.1959, 0.4622, 0.9809], ["H", "2a", 0.217, 0.1061, 0.1856], ["H", "2a", 0.2821, 0.6338, 0.4556], ["H", "2a", 0.3006, 0.7777, 0.6511], ["H", "2a", 0.2875, 0.2468, 0.7061], ["H", "2a", 0.2726, 0.7904, 0.0582], ["H", "2a", 0.3042, 0.1735, 0.4904], ["H", "2a", 0.3422, 0.2779, 0.1223], ["H", "2a", 0.3844, 0.2417, 0.2887], ["H", "2a", 0.3745, 0.9708, -0.0192], ["H", "2a", 0.3646, 0.7686, 0.2911], ["H", "2a", 0.4397, 0.0537, 0.7685], ["H", "2a", 0.4196, 0.5405, 0.8089], ["H", "2a", 0.4767, 0.737, 0.0475], ["H", "2a", 0.4919, 0.9416, 0.453], ["O", "2a", 0.4897, 0.4827, 0.4557], ["N", "2a", 0.196, 0.7443, 0.4611], ["N", "2a", 0.4756, 0.8398, 0.2983]], "relaxed_in": "r²SCAN+rVV10", "starting_structure": "a measured one from the Crystallography Open Database"}, "values": {"filled_shells": {"C 2p": {"electrons_per_atom": 2.9, "centre_eV": -5.36, "lower_mark_eV": -9.2, "upper_mark_eV": -2.1}, "H 1s": {"electrons_per_atom": 0.6, "centre_eV": -5.82, "lower_mark_eV": -9.9, "upper_mark_eV": -3.3}, "O 2p": {"electrons_per_atom": 4.8, "centre_eV": -4.3, "lower_mark_eV": -9.0, "upper_mark_eV": -1.6}, "N 2p": {"electrons_per_atom": 3.7, "centre_eV": -5.05, "lower_mark_eV": -9.8, "upper_mark_eV": -0.6}}, "shares_within_0.3_eV_of_the_valence_band_top_percent": {"C 2p": 54, "N 2p": 39, "O 2p": 3, "H 1s": 2, "the rest": 3}, "shares_within_0.3_eV_of_the_conduction_band_bottom_percent": {"C 2p": 87, "H 1s": 3, "N 2p": 1, "the rest": 9}, "shares_of_the_highest_filled_state_percent": {"C 2p": 52, "N 2p": 39, "O 2p": 4, "H 1s": 2, "the rest": 3}, "shares_of_the_lowest_empty_state_percent": {"C 2p": 85, "H 1s": 3, "N 2p": 1, "the rest": 11}}, "ground_state": {"method": "r²SCAN+rVV10", "program": "our DFT code", "energy_above_hull_meV_per_atom": 117, "magnetic_order": "none"}, "notes_on_the_results": {"notes": ["The remaining notes are on the crystal's structure and ground state.", "Its volume ends 9% smaller than in the measured structure from which it began. The calculation leaves out thermal and zero-point expansion."]}, "run_times": {"this_property": ["Our DFT code, r²SCAN+rVV10 single point with density of states (70 atoms, 36 k-points, 378-point k-mesh for the density of states): 3.0 min on 16 vCPUs (AMD EPYC)."]}}